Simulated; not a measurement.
{"formula": "Zr3TiIn", "space_group": "Cmcm", "property": "plasma frequency and Fermi velocity", "method": {"name": "r²SCAN", "program": "The DFT code and BoltzTraP2 26.3.1", "known_error": "In our tests on 28 metals, its plasma frequencies missed the measured ones by 13% in the median and were mostly too high, most of all in the magnets Fe and FeSn, at 1.7 and 2.6 times the measured."}, "notes": ["BoltzTraP2 interpolated the bands from 1152 irreducible k-points. The sums over the Fermi surface are at 300 K, without spin–orbit coupling. The plasma frequency is Drude's, unscreened. All electrons are taken to have one mean free path λ, which isn't calculated. Correlations that make electrons heavier are left out."], "values": {"plasma_frequency_eV": 2.63, "rms_fermi_velocity_1e5_m_per_s": 2.42, "resistivity_times_mean_free_path_1e-16_ohm_m2": 18.7, "lowest_plasma_frequency_eV": 1.92, "highest_plasma_frequency_eV": 3.02, "resistivity_times_mean_free_path_along_best_axis_1e-16_ohm_m2": 15.0, "resistivity_times_mean_free_path_along_worst_axis_1e-16_ohm_m2": 33.8}, "structure": {"cell": {"a": 4.204, "b": 23.288, "c": 4.424}, "sites": [["Zr", "4c", 0, 0.0493, 0.25], ["Zr", "4c", 0, 0.6595, 0.25], ["Zr", "4c", 0, 0.8429, 0.25], ["Ti", "4c", 0, 0.2515, 0.25], ["In", "4c", 0, 0.4441, 0.25]], "relaxed_in": "r²SCAN", "starting_structure": "a calculated one from the Alexandria database"}, "ground_state": {"method": "r²SCAN", "program": "dft", "energy_above_hull_meV_per_atom": 73, "magnetic_order": "none"}, "notes_on_the_results": {"notes": ["The plasma frequency is 3.02 eV along c, 2.83 along a and 1.92 along b, with a root mean square of 2.63. On their own k-mesh, these sums have 0.98 states per eV and atom at the Fermi level.", "The resistivity times λ is 15.0 × 10⁻¹⁶ Ω m² along c, 15.7 along a and 33.8 along b, with a harmonic mean of 18.7."]}, "run_times": {"this_property": ["r²SCAN single point with band energies, 7 runs (10 atoms, 200 k-points): from 10 s (bands at 85 k-points) to 40 s (bands at 1,152 k-points) on 16 vCPUs, summing to 2.4 min.", "BoltzTraP2, band interpolation and Boltzmann transport, 4 runs (10 atoms): from 4 s (9 bands, 85 irreducible k-points) to 10 s (10 bands, 1,152 irreducible k-points) on 4 vCPUs (AMD EPYC), summing to 23 s.", "Together these used 40 vCPU-minutes."]}}